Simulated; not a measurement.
{"formula": "BaPdGaGe2", "space_group": "I-4m2", "property": "optical response and colour of a metal", "method": {"name": "r²SCAN", "program": "dft", "known_error": "In our tests on 21 metals, its reflectance near 633 nm missed the measured one by 4 percentage points in the median, but by 19 to 28 in copper, TiN and AuAl₂, and in an earlier test by 38 in VN."}, "notes": ["The spectrum is that of independent particles, without local fields or spin–orbit coupling. The free electrons' damping isn't calculated, but taken as 0.1 eV. The transitions between bands are smeared by 0.1 eV, and their lifetimes, which would smooth peaks and dips, are left out.", "A reflectance is a flat surface's at normal incidence, and the colour is that of its mirror reflection in daylight. They and ε are means over polarisations. The film is free-standing and has that mean ε, and the sunlight is AM1.5G. The sphere is far smaller than the wavelength, and a value for a range is a mean over photon energy.", "The lowest plasmon is taken as the first energy at which ε₁ rises through zero with an ε₂ under 2, or under 5 if that zero is sharp. The strongest peak of energy loss can lie far higher. Over 8 eV ε₁ often grazes zero, so the plasmon can be many eV wide, and another zero could have counted. Its energy hasn't been tested against measurement."], "structure": {"cell": {"a": 4.45, "c": 10.941}, "sites": [["Ba", "2a", 0, 0, 0], ["Pd", "2c", 0, 0.5, 0.25], ["Ga", "2d", 0, 0.5, 0.75], ["Ge", "4e", 0, 0, 0.3745]], "relaxed_in": "r²SCAN", "starting_structure": "a calculated one from the Alexandria database"}, "values": {"unscreened_plasma_energy_of_free_electrons_eV": 3.7, "least_unscreened_plasma_energy_over_polarisations_eV": 2.84, "polarisation_of_plasmon_and_onset": "across c", "lowest_plasmon_eV": 12.52, "interband_onset_eV": null, "reflectance_percent": {"450 nm": 52, "550 nm": 53, "633 nm": 59, "650 nm": 60}, "permittivity_at_633_nm": {"ε1": -4.7, "ε2": 21}, "interband_ε2": {"0.5 eV": 27, "0.75 eV": 56, "1 eV": 26, "1.25 eV": 27, "1.5 eV": 26, "2 eV": 20, "3 eV": 11, "5 eV": 7.9}, "plasmonic_quality_−ε1/ε2_at_633_nm": 0.22, "colour_CIELAB": {"L*": 79, "a*": 2, "b*": 2, "C*": 3}, "sunlight_absorbed_by_an_opaque_piece_percent": 43, "daylight_through_a_10_nm_film_percent": 25, "width_of_hyperbolic_range_eV": 0.0, "absorption_of_a_small_sphere_in_water_um2_per_um3": {"400 to 700 nm": 17, "700 to 1350 nm": 5.1}, "mean_interband_ε2_from_800_to_2500_nm": 35}, "ground_state": {"method": "r²SCAN", "program": "dft", "energy_above_hull_meV_per_atom": 76, "magnetic_order": "none"}, "notes_on_the_results": {"notes": ["The free electrons' plasma energy is 3.70 eV (4.1 across c and 2.8 along c). The plasmon is given for light polarised across c, where the crystal conducts best. That polarisation's ε₁ first rises through zero at 0.53 eV, but with an ε₂ of 43 that is too damped to count as a plasmon. The lowest zero that is sharp, or has little loss, is the plasmon at 12.52 eV.", "Up to 8 eV, the mean ε₂ of the transitions between bands has a local peak of 58 at 0.7 eV. For light polarised across c, the ε₂ of the transitions between bands is already over 1 at 0.3 eV, the lowest energy that is looked at, so no onset is given. A clear window, in which it stays under 1 just above the plasmon, is looked for only where the plasmon lies under 5 eV.", "At 633 nm, depending on the polarisation, it reflects 56% across c and 65% along c, a contrast of 9 points.", "The absorption of a small sphere of it in water has no strong, clear peak between 0.5 and 5 eV, but rises to 65 μm² per μm³ by 5 eV. The sphere's plasmon needs ε₁ near −3.5 and a small ε₂.", "From 3.60 eV to 4.22 eV, ε₁ is negative for one polarisation and positive for another, and that is the widest of several such stretches. But to count as hyperbolic it has to be larger in size than ε₂ in both, and no such range is 0.05 eV wide. Within that stretch it comes nearest at 3.72 eV, where ε is −1.1 + 9.7i across c and 0.80 + 8.2i along c."]}, "run_times": {"this_property": ["r²SCAN single point with independent-particle optics (5 atoms, 576 k-points, 77 bands, k·p interpolation between the k-points): 48 s on 4 vCPUs (AMD EPYC)."]}}